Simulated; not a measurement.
{"formula": "TiNi9In2", "space_group": "P4/mmm", "property": "Bader charges", "method": {"name": "r²SCAN, with Bader's analysis of the density", "program": "our DFT code", "known_error": "In our tests on over 100 crystals, our DFT code's and VASP's mean charges of an element differed by 0.01 e in the median, and by about 0.3 e at most, in perchlorates, where our DFT code's match a calculation with all the electrons."}, "notes": ["Sites are numbered by element in the order of the structure's list, and are given only where an element's atoms differ by 0.05 e or more.", "A Bader charge is not an oxidation state: in a salt it's usually smaller, and in an alloy it also counts how the atoms share the space.", "Our own script averages the atoms' charges, and gives any maximum of the density on a bond between two like atoms of a non-metal or metalloid to those atoms.", "Electrons between the atoms, as in an electride, count as an atom's unless the density has a maximum there."], "caution": "The crystal's structure or ground state is in some doubt; see the notes after the results.", "structure": {"cell": {"a": 3.66, "c": 10.929}, "sites": [["Ti", "1a", 0, 0, 0], ["Ni", "1c", 0.5, 0.5, 0], ["Ni", "2e", 0, 0.5, 0.5], ["Ni", "2h", 0.5, 0.5, 0.3298], ["Ni", "4i", 0, 0.5, 0.1567], ["In", "2g", 0, 0, 0.3296]], "relaxed_in": "r²SCAN", "starting_structure": "a calculated one from the Alexandria database"}, "values": {"mean_charges_e": {"Ti": 1.45, "Ni": -0.28, "In": 0.54}, "charges_of_unlike_sites_e": {"Ni1": -0.4, "Ni2": -0.17, "Ni3": -0.2, "Ni4": -0.35}, "mean_basin_volumes_Å3": {"Ti": 8.9, "Ni": 12.2, "In": 14.0}}, "ground_state": {"method": "r²SCAN", "program": "our DFT code", "energy_above_hull_meV_per_atom": 42, "magnetic_order": "ferromagnetic"}, "notes_on_the_results": {"notes": ["The remaining notes are on the crystal's structure and ground state.", "DFT often gives a metal weak moments that the real one lacks, so this one's may not be real."]}, "run_times": {"this_property": ["Our DFT code, r²SCAN single point with Bader charges (12 atoms, 588 k-points, spin-polarised): 40 s on 16 vCPUs (AMD EPYC)."]}}